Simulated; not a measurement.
{"formula": "Y5In4Al", "space_group": "P4/mmm", "property": "plasma frequency and Fermi velocity", "method": {"name": "r²SCAN", "program": "The DFT code and BoltzTraP2 26.3.1", "known_error": "In our tests on 28 metals, its plasma frequencies missed the measured ones by 13% in the median and were mostly too high, most of all in the magnets Fe and FeSn, at 1.7 and 2.6 times the measured."}, "notes": ["BoltzTraP2 interpolated the bands from 546 irreducible k-points. The sums over the Fermi surface are at 300 K, without spin–orbit coupling. The plasma frequency is Drude's, unscreened. All electrons are taken to have one mean free path λ, which isn't calculated. Correlations that make electrons heavier are left out."], "caution": "The crystal's structure or ground state is in some doubt; see the notes after the results.", "values": {"plasma_frequency_eV": 3.41, "rms_fermi_velocity_1e5_m_per_s": 5.1, "resistivity_times_mean_free_path_1e-16_ohm_m2": 26.0, "lowest_plasma_frequency_eV": 2.79, "highest_plasma_frequency_eV": 3.68, "resistivity_times_mean_free_path_along_best_axis_1e-16_ohm_m2": 22.4, "resistivity_times_mean_free_path_along_worst_axis_1e-16_ohm_m2": 37.9}, "structure": {"cell": {"a": 3.705, "c": 18.834}, "sites": [["Y", "1a", 0, 0, 0], ["Y", "2g", 0, 0, 0.2044], ["Y", "2g", 0, 0, 0.4066], ["In", "2h", 0.5, 0.5, 0.1022], ["In", "2h", 0.5, 0.5, 0.3056], ["Al", "1d", 0.5, 0.5, 0.5]], "relaxed_in": "r²SCAN", "starting_structure": "a calculated one from the Alexandria database"}, "ground_state": {"method": "r²SCAN", "program": "dft", "energy_above_hull_meV_per_atom": 41, "magnetic_order": "none"}, "notes_on_the_results": {"notes": ["The plasma frequency is 3.68 eV in the ab plane and 2.79 along c, with a root mean square of 3.41. On their own k-mesh, these sums have 0.44 states per eV and atom at the Fermi level.", "The resistivity times λ is 22.4 × 10⁻¹⁶ Ω m² in the ab plane and 37.9 along c, with a harmonic mean of 26.0.", "The remaining notes are on the crystal's structure and ground state.", "Started from a learned potential's guess instead, DFT relaxes the crystal into another form, with space group P4/mmm and 25.77 Å³ per atom, which is 4 meV per atom lower."]}, "run_times": {"this_property": ["r²SCAN single point with band energies (10 atoms, 256 k-points, bands at 45 k-points): 20 s on 4 vCPUs (AMD EPYC).", "r²SCAN single point with band energies, 6 runs (10 atoms, 256 k-points): from 7 s (bands at 100 k-points) to 17 s (bands at 320 k-points) on 16 vCPUs (AMD EPYC), summing to 78 s.", "BoltzTraP2, band interpolation and Boltzmann transport, 4 runs (10 atoms, 10 bands): from 5 s (45 irreducible k-points) to 10 s (546 irreducible k-points) on 4 vCPUs (AMD EPYC), summing to 29 s.", "Together these used 24 vCPU-minutes."]}}